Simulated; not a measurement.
{"material": "monolayer phosphorene on ZrSiSe", "family": "contacts to monolayer semiconductors", "design": {"channel": "phosphorene", "contact": "ZrSiSe", "face": null}, "system": "monolayer phosphorene on ZrSiSe", "channel": "phosphorene", "contact": "ZrSiSe", "contact_structure": "ZrSiS type", "contact_face": "(001)", "method": "One unstrained sheet on a slab of the contact, relaxed in r²SCAN+rVV10 by our DFT code, with 0.1 eV of Gaussian smearing, from a structure that the learned potential PET-MAD had chosen and relaxed. The free sheet's HSE06 band edges, with spin–orbit shifts from r²SCAN in VASP, are placed by the electrostatic potential at the sheet's innermost atoms. The values are the cells' weighted mean.", "check_against_measurements": {"summary": "Against published spectra of 18 monolayers on clean conductors (such as those of Bruix et al.), hole barriers were 0.20 eV off (root mean square, and 0.64 at worst), and the change from one channel to another 0.13 eV off, while three monolayer transistors' electron barriers (Xing et al. and Liu et al.) were 0.16 to 0.63 eV under the calculated ones. The change from one contact to another is much less sure: in those spectra it was 0.23 eV off, no better than predicting no change (0.20), and in devices, mostly of thicker flakes that were calculated as one sheet, it was 0.34 eV off against 0.42, a gain that rests on one laboratory's series, with only 5 of 14 large calculated changes measured at half their size or more. One more measured contact gave no result, as its relaxation didn't settle. A later comparison, with one spectrum each of MoSSe, WSSe, PtTe₂, phosphorene, arsenene and PbI₂ (such as that of Sakano et al.), was worse: their hole barriers were 0.38 eV off (0.73 for phosphorene), and a change of channel 0.41 eV, against 0.73 for predicting none. Beyond those, only the dichalcogenides of Mo and W, PtSe₂, InSe and GaSe were compared. The other properties, the metallic compounds and most of the other contacts weren't.", "properties": {"electron barrier": {"bar": "missed, with an error of 0.23 eV in a change of contact in spectra, against 0.20 for predicting no change, though it met the bar in devices and, over all the spectra, for a change of channel", "least_change_taken_as_resolved": "0.45 eV"}, "hole barrier": {"bar": "missed, with an error of 0.23 eV in a change of contact in spectra, against 0.20 for predicting no change, though it met the bar in devices and, over all the spectra, for a change of channel", "least_change_taken_as_resolved": "0.45 eV"}}, "failed": {"a barrier's change between two contacts, against spectra": "an error in a change of 0.23 eV, against a bar of 0.40 and 0.20 for predicting no change, though it beat that against devices"}}, "limits": "This is an ideal, clean and static contact to an undoped sheet, unlike a metal that is evaporated straight onto one. The free sheet's edges are moved rigidly, which leaves out the contact's screening of the gap and the mixing of their states. Barriers read from transistors can be far lower. Only pure Fe, Co and Ni have spin, and no charge density wave is looked for, though a contact's free top layer can relax into one. The sheet can shift one thin slab's work function by up to about 0.3 eV.", "definitions": "The electron barrier is the sheet's conduction edge less the Fermi level, and the hole barrier the Fermi level less its valence edge. The spacing is between the two facing planes of atoms. The work of separation parts the two without letting either relax.", "free_sheet": {"structure": "black phosphorus", "lattice_A": [3.287, 4.587], "ionisation_energy_eV": 5.432, "electron_affinity_eV": 3.915}, "values": {"electron_barrier_eV": 0.95, "hole_barrier_eV": 0.567, "work_function_of_slab_underside_eV": 4.896, "vacuum_level_change_on_adding_sheet_eV": -0.006, "rigid_work_of_separation_J_per_m2": 0.304, "spacing_between_outer_planes_A": 3.407}, "cells": [{"contact_thickness": "2 layers", "contact_strains": [0.0418, -0.0149], "area_A2": 120.59, "weight": 0.584, "values": {"electron_barrier_eV": 0.967, "hole_barrier_eV": 0.55, "work_function_of_slab_underside_eV": 4.91, "vacuum_level_change_on_adding_sheet_eV": -0.001, "rigid_work_of_separation_J_per_m2": 0.304, "spacing_between_outer_planes_A": 3.394}, "largest_force_eV_per_A": 0.006, "structure_from_learned_potential": {"cell_A": [[6.573, 9.173, 0.0], [-6.573, 9.173, 0.0], [0.0, 0.0, 34.502]], "symbols": ["P", "P", "P", "P", "P", "P", "P", "P", "P", "P", "P", "P", "P", "P", "P", "P", "P", "P", "P", "P", "P", "P", "P", "P", "P", "P", "P", "P", "P", "P", "P", "P", "Se", "Se", "Se", "Se", "Se", "Se", "Se", "Se", "Se", "Zr", "Zr", "Zr", "Zr", "Zr", "Zr", "Zr", "Zr", "Zr", "Si", "Si", "Si", "Si", "Si", "Si", "Si", "Si", "Si", "Si", "Si", "Si", "Si", "Si", "Si", "Si", "Si", "Si", "Zr", "Zr", "Zr", "Zr", "Zr", "Zr", "Zr", "Zr", "Zr", "Se", "Se", "Se", "Se", "Se", "Se", "Se", "Se", "Se", "Se", "Se", "Se", "Se", "Se", "Se", "Se", "Se", "Se", "Zr", "Zr", "Zr", "Zr", "Zr", "Zr", "Zr", "Zr", "Zr", "Si", "Si", "Si", "Si", "Si", "Si", "Si", "Si", "Si", "Si", "Si", "Si", "Si", "Si", "Si", "Si", "Si", "Si", "Zr", "Zr", "Zr", "Zr", "Zr", "Zr", "Zr", "Zr", "Zr", "Se", "Se", "Se", "Se", "Se", "Se", "Se", "Se", "Se"], "positions_A": [[-5.855, 18.576, 27.431], [-4.208, 20.034, 27.403], [-4.241, 20.885, 25.335], [-5.864, 22.369, 25.417], [-5.866, 23.174, 27.502], [-4.2, 24.616, 27.481], [-4.218, 25.438, 25.405], [-5.843, 26.914, 25.388], [-2.581, 13.998, 27.413], [-0.941, 15.462, 27.432], [-0.907, 16.273, 25.343], [-2.564, 17.729, 25.28], [-2.568, 18.576, 27.357], [-0.94, 20.047, 27.365], [-0.924, 20.877, 25.281], [-2.584, 22.337, 25.304], [-2.558, 23.151, 27.395], [-0.927, 24.621, 27.378], [-0.932, 25.478, 25.308], [-2.589, 26.921, 25.362], [-2.571, 27.75, 27.442], [-0.926, 29.21, 27.438], [-0.914, 30.057, 25.368], [-2.571, 31.496, 25.341], [0.706, 18.594, 27.452], [2.361, 20.045, 27.445], [2.364, 20.847, 25.355], [0.732, 22.33, 25.318], [0.717, 23.167, 27.393], [2.354, 24.634, 27.384], [2.345, 25.455, 25.302], [0.712, 26.946, 25.342], [-0.001, -0.0, 21.895], [2.192, 3.062, 21.886], [-0.727, 5.092, 21.899], [-3.648, 7.139, 21.895], [4.38, 6.116, 21.901], [1.463, 8.154, 21.886], [-1.461, 10.187, 21.903], [3.655, 11.212, 21.895], [0.733, 13.246, 21.894], [-0.365, 2.548, 20.807], [1.829, 5.607, 20.808], [-1.094, 7.645, 20.808], [-4.012, 9.684, 20.808], [4.024, 8.664, 20.809], [1.096, 10.703, 20.808], [-1.821, 12.74, 20.808], [3.293, 13.76, 20.81], [0.365, 15.8, 20.81], [5.115, 10.194, 18.675], [0.733, 4.079, 18.675], [-2.189, 6.117, 18.676], [-5.11, 8.156, 18.677], [2.924, 7.137, 18.676], [0.002, 9.175, 18.676], [-2.919, 11.213, 18.676], [2.194, 12.233, 18.676], [-0.728, 14.272, 18.677], [1.097, 1.529, 18.658], [3.288, 4.587, 18.658], [0.366, 6.625, 18.658], [-2.556, 8.664, 18.657], [5.479, 7.644, 18.658], [2.557, 9.683, 18.658], [-0.364, 11.721, 18.658], [-1.826, 3.568, 18.657], [1.827, 14.779, 18.66], [0.0, 0.0, 16.514], [2.191, 3.058, 16.514], [-0.73, 5.096, 16.514], [-3.652, 7.135, 16.514], [4.382, 6.115, 16.514], [1.461, 8.154, 16.514], [-1.461, 10.192, 16.514], [3.652, 11.212, 16.514], [0.73, 13.25, 16.514], [-0.365, 2.548, 15.512], [1.826, 5.606, 15.512], [-1.096, 7.644, 15.512], [-4.017, 9.683, 15.512], [4.017, 8.664, 15.512], [1.096, 10.702, 15.512], [-1.826, 12.74, 15.512], [3.287, 13.76, 15.512], [0.365, 15.798, 15.512], [0.0, 0.0, 13.412], [2.191, 3.058, 13.412], [-0.73, 5.096, 13.412], [-3.652, 7.135, 13.412], [4.382, 6.115, 13.412], [1.461, 8.154, 13.412], [-1.461, 10.192, 13.412], [3.652, 11.212, 13.412], [0.73, 13.25, 13.412], [-0.365, 2.548, 12.412], [1.826, 5.606, 12.412], [-1.096, 7.644, 12.412], [-4.017, 9.683, 12.412], [4.017, 8.664, 12.412], [1.096, 10.702, 12.412], [-1.826, 12.74, 12.412], [3.287, 13.76, 12.412], [0.365, 15.798, 12.412], [5.113, 10.192, 10.255], [0.73, 4.077, 10.255], [-2.191, 6.115, 10.255], [-5.113, 8.154, 10.255], [2.922, 7.135, 10.255], [0.0, 9.173, 10.255], [-2.922, 11.212, 10.255], [2.191, 12.231, 10.255], [-0.73, 14.269, 10.255], [1.096, 1.529, 10.255], [3.287, 4.586, 10.255], [0.365, 6.625, 10.255], [-2.556, 8.664, 10.255], [5.478, 7.644, 10.255], [2.556, 9.683, 10.255], [-0.365, 11.721, 10.255], [-1.826, 3.567, 10.255], [1.826, 14.779, 10.255], [0.0, 0.0, 8.108], [2.191, 3.058, 8.108], [-0.73, 5.096, 8.108], [-3.652, 7.135, 8.108], [4.382, 6.115, 8.108], [1.461, 8.154, 8.108], [-1.461, 10.192, 8.108], [3.652, 11.212, 8.108], [0.73, 13.25, 8.108], [-0.365, 2.548, 7.0], [1.826, 5.606, 7.0], [-1.096, 7.644, 7.0], [-4.017, 9.683, 7.0], [4.017, 8.664, 7.0], [1.096, 10.702, 7.0], [-1.826, 12.74, 7.0], [3.287, 13.76, 7.0], [0.365, 15.798, 7.0]]}, "structure_after_dft": {"cell_A": [[6.573, 9.173, 0.0], [-6.573, 9.173, 0.0], [0.0, 0.0, 34.502]], "symbols": ["P", "P", "P", "P", "P", "P", "P", "P", "P", "P", "P", "P", "P", "P", "P", "P", "P", "P", "P", "P", "P", "P", "P", "P", "P", "P", "P", "P", "P", "P", "P", "P", "Se", "Se", "Se", "Se", "Se", "Se", "Se", "Se", "Se", "Zr", "Zr", "Zr", "Zr", "Zr", "Zr", "Zr", "Zr", "Zr", "Si", "Si", "Si", "Si", "Si", "Si", "Si", "Si", "Si", "Si", "Si", "Si", "Si", "Si", "Si", "Si", "Si", "Si", "Zr", "Zr", "Zr", "Zr", "Zr", "Zr", "Zr", "Zr", "Zr", "Se", "Se", "Se", "Se", "Se", "Se", "Se", "Se", "Se", "Se", "Se", "Se", "Se", "Se", "Se", "Se", "Se", "Se", "Zr", "Zr", "Zr", "Zr", "Zr", "Zr", "Zr", "Zr", "Zr", "Si", "Si", "Si", "Si", "Si", "Si", "Si", "Si", "Si", "Si", "Si", "Si", "Si", "Si", "Si", "Si", "Si", "Si", "Zr", "Zr", "Zr", "Zr", "Zr", "Zr", "Zr", "Zr", "Zr", "Se", "Se", "Se", "Se", "Se", "Se", "Se", "Se", "Se"], "positions_A": [[-5.843, 18.574, 27.377], [-4.197, 20.047, 27.351], [-4.235, 20.883, 25.267], [-5.855, 22.379, 25.34], [-5.856, 23.178, 27.437], [-4.189, 24.631, 27.424], [-4.212, 25.446, 25.333], [-5.828, 26.941, 25.314], [-2.568, 14.01, 27.349], [-0.928, 15.48, 27.371], [-0.888, 16.285, 25.266], [-2.554, 17.744, 25.203], [-2.556, 18.582, 27.297], [-0.931, 20.066, 27.31], [-0.911, 20.886, 25.209], [-2.579, 22.35, 25.225], [-2.551, 23.153, 27.333], [-0.919, 24.631, 27.326], [-0.924, 25.485, 25.243], [-2.584, 26.938, 25.289], [-2.563, 27.755, 27.387], [-0.915, 29.22, 27.389], [-0.901, 30.056, 25.301], [-2.559, 31.506, 25.266], [0.715, 18.603, 27.396], [2.372, 20.066, 27.403], [2.375, 20.849, 25.296], [0.748, 22.349, 25.244], [0.729, 23.172, 27.335], [2.365, 24.653, 27.334], [2.354, 25.458, 25.234], [0.721, 26.96, 25.272], [-0.005, -0.002, 21.874], [2.189, 3.063, 21.868], [-0.729, 5.091, 21.881], [-3.648, 7.137, 21.871], [4.375, 6.115, 21.882], [1.462, 8.153, 21.866], [-1.461, 10.188, 21.883], [3.654, 11.211, 21.876], [0.73, 13.246, 21.871], [-0.369, 2.547, 20.784], [1.825, 5.605, 20.783], [-1.096, 7.642, 20.783], [-4.015, 9.681, 20.783], [4.018, 8.663, 20.786], [1.094, 10.702, 20.782], [-1.827, 12.74, 20.783], [3.291, 13.758, 20.786], [0.361, 15.798, 20.783], [5.112, 10.192, 18.664], [0.73, 4.076, 18.663], [-2.191, 6.114, 18.664], [-5.113, 8.153, 18.664], [2.921, 7.135, 18.664], [-0.0, 9.172, 18.664], [-2.922, 11.211, 18.664], [2.191, 12.231, 18.664], [-0.731, 14.269, 18.665], [1.095, 1.528, 18.64], [3.286, 4.586, 18.639], [0.365, 6.624, 18.638], [-2.556, 8.663, 18.639], [5.477, 7.644, 18.64], [2.557, 9.682, 18.64], [-0.366, 11.721, 18.639], [-1.826, 3.567, 18.639], [1.826, 14.778, 18.641], [0.0, 0.0, 16.501], [2.191, 3.058, 16.501], [-0.73, 5.096, 16.501], [-3.652, 7.135, 16.501], [4.382, 6.115, 16.501], [1.461, 8.154, 16.501], [-1.461, 10.192, 16.501], [3.652, 11.212, 16.501], [0.73, 13.25, 16.501], [-0.365, 2.548, 15.51], [1.826, 5.606, 15.51], [-1.096, 7.644, 15.51], [-4.017, 9.683, 15.51], [4.017, 8.664, 15.51], [1.096, 10.702, 15.51], [-1.826, 12.74, 15.51], [3.287, 13.76, 15.51], [0.365, 15.798, 15.51], [0.0, 0.0, 13.45], [2.191, 3.058, 13.45], [-0.73, 5.096, 13.45], [-3.652, 7.135, 13.45], [4.382, 6.115, 13.45], [1.461, 8.154, 13.45], [-1.461, 10.192, 13.45], [3.652, 11.212, 13.45], [0.73, 13.25, 13.45], [-0.365, 2.548, 12.46], [1.826, 5.606, 12.46], [-1.096, 7.644, 12.46], [-4.017, 9.683, 12.46], [4.017, 8.664, 12.46], [1.096, 10.702, 12.46], [-1.826, 12.74, 12.46], [3.287, 13.76, 12.46], [0.365, 15.798, 12.46], [5.113, 10.192, 10.308], [0.73, 4.077, 10.308], [-2.191, 6.115, 10.308], [-5.113, 8.154, 10.308], [2.922, 7.135, 10.308], [0.0, 9.173, 10.308], [-2.922, 11.212, 10.308], [2.191, 12.231, 10.308], [-0.73, 14.269, 10.308], [1.096, 1.529, 10.308], [3.287, 4.586, 10.308], [0.365, 6.625, 10.308], [-2.556, 8.664, 10.308], [5.478, 7.644, 10.308], [2.556, 9.683, 10.308], [-0.365, 11.721, 10.308], [-1.826, 3.567, 10.308], [1.826, 14.779, 10.308], [0.0, 0.0, 8.174], [2.191, 3.058, 8.174], [-0.73, 5.096, 8.174], [-3.652, 7.135, 8.174], [4.382, 6.115, 8.174], [1.461, 8.154, 8.174], [-1.461, 10.192, 8.174], [3.652, 11.212, 8.174], [0.73, 13.25, 8.174], [-0.365, 2.548, 7.076], [1.826, 5.606, 7.076], [-1.096, 7.644, 7.076], [-4.017, 9.683, 7.076], [4.017, 8.664, 7.076], [1.096, 10.702, 7.076], [-1.826, 12.74, 7.076], [3.287, 13.76, 7.076], [0.365, 15.798, 7.076]]}}, {"contact_thickness": "2 layers", "contact_strains": [0.0035, -0.0412], "area_A2": 150.74, "weight": 0.416, "values": {"electron_barrier_eV": 0.926, "hole_barrier_eV": 0.591, "work_function_of_slab_underside_eV": 4.876, "vacuum_level_change_on_adding_sheet_eV": -0.013, "rigid_work_of_separation_J_per_m2": 0.303, "spacing_between_outer_planes_A": 3.426}, "largest_force_eV_per_A": 0.025, "structure_from_learned_potential": {"cell_A": [[6.573, 9.173, 0.0], [-13.147, 4.587, 0.0], [0.0, 0.0, 35.156]], "symbols": ["P", "P", "P", "P", "P", "P", "P", "P", "P", "P", "P", "P", "P", "P", "P", "P", "P", "P", "P", "P", "P", "P", "P", "P", "P", "P", "P", "P", "P", "P", "P", "P", "P", "P", "P", "P", "P", "P", "P", "P", "Se", "Se", "Se", "Se", "Se", "Se", "Se", "Se", "Se", "Se", "Se", "Se", "Zr", "Zr", "Zr", "Zr", "Zr", "Zr", "Zr", "Zr", "Zr", "Zr", "Zr", "Zr", "Si", "Si", "Si", "Si", "Si", "Si", "Si", "Si", "Si", "Si", "Si", "Si", "Si", "Si", "Si", "Si", "Si", "Si", "Si", "Si", "Si", "Si", "Si", "Si", "Zr", "Zr", "Zr", "Zr", "Zr", "Zr", "Zr", "Zr", "Zr", "Zr", "Zr", "Zr", "Se", "Se", "Se", "Se", "Se", "Se", "Se", "Se", "Se", "Se", "Se", "Se", "Se", "Se", "Se", "Se", "Se", "Se", "Se", "Se", "Se", "Se", "Se", "Se", "Zr", "Zr", "Zr", "Zr", "Zr", "Zr", "Zr", "Zr", "Zr", "Zr", "Zr", "Zr", "Si", "Si", "Si", "Si", "Si", "Si", "Si", "Si", "Si", "Si", "Si", "Si", "Si", "Si", "Si", "Si", "Si", "Si", "Si", "Si", "Si", "Si", "Si", "Si", "Zr", "Zr", "Zr", "Zr", "Zr", "Zr", "Zr", "Zr", "Zr", "Zr", "Zr", "Zr", "Se", "Se", "Se", "Se", "Se", "Se", "Se", "Se", "Se", "Se", "Se", "Se"], "positions_A": [[-9.833, 5.441, 28.116], [-8.182, 6.895, 28.122], [-8.171, 7.714, 26.042], [-9.826, 9.166, 25.987], [-6.543, 5.431, 28.095], [-4.9, 6.891, 28.113], [-4.89, 7.73, 26.04], [-6.536, 9.186, 26.033], [-6.54, 10.039, 28.101], [-4.905, 11.504, 28.086], [-4.915, 12.348, 26.013], [-6.548, 13.825, 26.074], [-3.259, 5.427, 28.12], [-1.607, 6.88, 28.143], [-1.614, 7.72, 26.07], [-3.246, 9.192, 26.057], [-3.257, 10.049, 28.122], [-1.616, 11.508, 28.097], [-1.624, 12.328, 26.015], [-3.261, 13.802, 26.027], [0.02, 0.882, 28.156], [1.68, 2.329, 28.13], [1.673, 3.117, 26.036], [0.043, 4.606, 26.003], [0.034, 5.414, 28.093], [1.677, 6.873, 28.125], [1.671, 7.735, 26.064], [0.027, 9.189, 26.046], [0.032, 10.054, 28.109], [1.666, 11.52, 28.067], [1.676, 12.342, 25.982], [0.017, 13.795, 26.005], [3.326, 5.425, 28.062], [4.954, 6.897, 28.079], [4.959, 7.767, 26.018], [3.304, 9.21, 26.065], [3.312, 10.067, 28.129], [4.957, 11.524, 28.08], [4.957, 12.33, 25.988], [3.318, 13.81, 26.026], [2.195, 6.878, 22.546], [1.094, 3.439, 22.535], [0.001, -0.003, 22.538], [-1.094, 8.029, 22.538], [-2.188, 4.59, 22.54], [-3.286, 1.151, 22.547], [-4.384, 9.171, 22.543], [-5.473, 5.737, 22.552], [-6.575, 2.293, 22.554], [-7.668, 10.318, 22.552], [-8.767, 6.874, 22.546], [-9.858, 3.437, 22.541], [0.005, 5.736, 21.388], [-1.098, 2.293, 21.387], [4.382, 8.026, 21.388], [-3.286, 6.881, 21.384], [-4.383, 3.442, 21.39], [1.1, 9.176, 21.389], [-6.575, 8.025, 21.389], [-7.664, 4.586, 21.39], [-2.188, 10.32, 21.387], [3.292, 4.586, 21.389], [-10.953, 5.731, 21.386], [-5.478, 11.464, 21.389], [1.644, 5.16, 19.22], [0.547, 1.72, 19.22], [-7.121, 12.039, 19.22], [-1.643, 6.307, 19.219], [-2.74, 2.868, 19.22], [2.739, 8.6, 19.219], [-4.931, 7.454, 19.219], [-6.025, 4.013, 19.22], [-0.547, 9.746, 19.22], [-8.216, 8.599, 19.219], [-9.311, 5.159, 19.219], [-3.835, 10.892, 19.22], [0.549, 7.454, 19.238], [-0.548, 4.014, 19.237], [-1.644, 0.574, 19.237], [-2.739, 8.6, 19.237], [-3.834, 5.161, 19.237], [-4.93, 1.721, 19.238], [-6.026, 9.746, 19.238], [-7.121, 6.306, 19.238], [-8.216, 2.867, 19.238], [3.835, 6.306, 19.237], [-10.407, 7.453, 19.237], [-11.503, 4.012, 19.237], [2.191, 6.88, 17.061], [1.096, 3.44, 17.061], [0.0, 0.0, 17.061], [-1.096, 8.026, 17.061], [-2.191, 4.586, 17.061], [-3.287, 1.147, 17.061], [-4.382, 9.173, 17.061], [-5.478, 5.733, 17.061], [-6.573, 2.293, 17.061], [-7.669, 10.32, 17.061], [-8.764, 6.88, 17.061], [-9.86, 3.44, 17.061], [0.0, 5.733, 15.965], [-1.096, 2.293, 15.965], [4.382, 8.026, 15.965], [-3.287, 6.88, 15.965], [-4.382, 3.44, 15.965], [1.096, 9.173, 15.965], [-6.573, 8.026, 15.965], [-7.669, 4.586, 15.965], [-2.191, 10.32, 15.965], [3.287, 4.586, 15.965], [-10.956, 5.733, 15.965], [-5.478, 11.466, 15.965], [2.191, 6.88, 13.608], [1.096, 3.44, 13.608], [0.0, 0.0, 13.608], [-1.096, 8.026, 13.608], [-2.191, 4.586, 13.608], [-3.287, 1.147, 13.608], [-4.382, 9.173, 13.608], [-5.478, 5.733, 13.608], [-6.573, 2.293, 13.608], [-7.669, 10.32, 13.608], [-8.764, 6.88, 13.608], [-9.86, 3.44, 13.608], [0.0, 5.733, 12.509], [-1.096, 2.293, 12.509], [4.382, 8.026, 12.509], [-3.287, 6.88, 12.509], [-4.382, 3.44, 12.509], [1.096, 9.173, 12.509], [-6.573, 8.026, 12.509], [-7.669, 4.586, 12.509], [-2.191, 10.32, 12.509], [3.287, 4.586, 12.509], [-10.956, 5.733, 12.509], [-5.478, 11.466, 12.509], [1.643, 5.16, 10.338], [0.548, 1.72, 10.338], [-7.121, 12.04, 10.338], [-1.643, 6.306, 10.338], [-2.739, 2.867, 10.338], [2.739, 8.6, 10.338], [-4.93, 7.453, 10.338], [-6.026, 4.013, 10.338], [-0.548, 9.746, 10.338], [-8.217, 8.6, 10.338], [-9.312, 5.16, 10.338], [-3.834, 10.893, 10.338], [0.548, 7.453, 10.338], [-0.548, 4.013, 10.338], [-1.643, 0.573, 10.338], [-2.739, 8.6, 10.338], [-3.834, 5.16, 10.338], [-4.93, 1.72, 10.338], [-6.026, 9.746, 10.338], [-7.121, 6.306, 10.338], [-8.217, 2.867, 10.338], [3.834, 6.306, 10.338], [-10.408, 7.453, 10.338], [-11.503, 4.013, 10.338], [2.191, 6.88, 8.177], [1.096, 3.44, 8.177], [0.0, 0.0, 8.177], [-1.096, 8.026, 8.177], [-2.191, 4.586, 8.177], [-3.287, 1.147, 8.177], [-4.382, 9.173, 8.177], [-5.478, 5.733, 8.177], [-6.573, 2.293, 8.177], [-7.669, 10.32, 8.177], [-8.764, 6.88, 8.177], [-9.86, 3.44, 8.177], [0.0, 5.733, 7.0], [-1.096, 2.293, 7.0], [4.382, 8.026, 7.0], [-3.287, 6.88, 7.0], [-4.382, 3.44, 7.0], [1.096, 9.173, 7.0], [-6.573, 8.026, 7.0], [-7.669, 4.586, 7.0], [-2.191, 10.32, 7.0], [3.287, 4.586, 7.0], [-10.956, 5.733, 7.0], [-5.478, 11.466, 7.0]]}, "structure_after_dft": {"cell_A": [[6.573, 9.173, 0.0], [-13.147, 4.587, 0.0], [0.0, 0.0, 35.156]], "symbols": ["P", "P", "P", "P", "P", "P", "P", "P", "P", "P", "P", "P", "P", "P", "P", "P", "P", "P", "P", "P", "P", "P", "P", "P", "P", "P", "P", "P", "P", "P", "P", "P", "P", "P", "P", "P", "P", "P", "P", "P", "Se", "Se", "Se", "Se", "Se", "Se", "Se", "Se", "Se", "Se", "Se", "Se", "Zr", "Zr", "Zr", "Zr", "Zr", "Zr", "Zr", "Zr", "Zr", "Zr", "Zr", "Zr", "Si", "Si", "Si", "Si", "Si", "Si", "Si", "Si", "Si", "Si", "Si", "Si", "Si", "Si", "Si", "Si", "Si", "Si", "Si", "Si", "Si", "Si", "Si", "Si", "Zr", "Zr", "Zr", "Zr", "Zr", "Zr", "Zr", "Zr", "Zr", "Zr", "Zr", "Zr", "Se", "Se", "Se", "Se", "Se", "Se", "Se", "Se", "Se", "Se", "Se", "Se", "Se", "Se", "Se", "Se", "Se", "Se", "Se", "Se", "Se", "Se", "Se", "Se", "Zr", "Zr", "Zr", "Zr", "Zr", "Zr", "Zr", "Zr", "Zr", "Zr", "Zr", "Zr", "Si", "Si", "Si", "Si", "Si", "Si", "Si", "Si", "Si", "Si", "Si", "Si", "Si", "Si", "Si", "Si", "Si", "Si", "Si", "Si", "Si", "Si", "Si", "Si", "Zr", "Zr", "Zr", "Zr", "Zr", "Zr", "Zr", "Zr", "Zr", "Zr", "Zr", "Zr", "Se", "Se", "Se", "Se", "Se", "Se", "Se", "Se", "Se", "Se", "Se", "Se"], "positions_A": [[-9.824, 5.446, 28.086], [-8.174, 6.911, 28.102], [-8.158, 7.728, 26.006], [-9.816, 9.189, 25.957], [-6.532, 5.438, 28.074], [-4.887, 6.905, 28.087], [-4.88, 7.734, 25.994], [-6.523, 9.209, 25.996], [-6.526, 10.041, 28.083], [-4.891, 11.519, 28.072], [-4.907, 12.346, 25.978], [-6.54, 13.833, 26.031], [-3.247, 5.429, 28.095], [-1.596, 6.895, 28.12], [-1.607, 7.72, 26.029], [-3.234, 9.209, 26.009], [-3.251, 10.044, 28.097], [-1.611, 11.519, 28.081], [-1.618, 12.326, 25.982], [-3.253, 13.816, 25.981], [0.03, 0.88, 28.129], [1.687, 2.344, 28.11], [1.685, 3.125, 26.0], [0.051, 4.622, 25.961], [0.042, 5.417, 28.07], [1.682, 6.891, 28.109], [1.682, 7.734, 26.028], [0.035, 9.2, 25.996], [0.034, 10.051, 28.078], [1.672, 11.524, 28.057], [1.683, 12.338, 25.957], [0.024, 13.802, 25.972], [3.335, 5.433, 28.051], [4.966, 6.912, 28.065], [4.968, 7.764, 25.984], [3.312, 9.218, 26.022], [3.322, 10.061, 28.104], [4.965, 11.532, 28.066], [4.965, 12.328, 25.955], [3.325, 13.817, 25.986], [2.195, 6.88, 22.566], [1.092, 3.441, 22.555], [0.0, -0.005, 22.557], [-1.093, 8.032, 22.56], [-2.188, 4.591, 22.561], [-3.287, 1.152, 22.566], [-4.388, 9.172, 22.565], [-5.472, 5.735, 22.573], [-6.575, 2.295, 22.575], [-7.67, 10.317, 22.572], [-8.77, 6.873, 22.567], [-9.857, 3.435, 22.562], [0.002, 5.736, 21.407], [-1.098, 2.293, 21.406], [4.381, 8.024, 21.406], [-3.288, 6.881, 21.406], [-4.383, 3.441, 21.409], [1.098, 9.178, 21.406], [-6.576, 8.024, 21.407], [-7.666, 4.587, 21.408], [-2.19, 10.321, 21.408], [3.288, 4.588, 21.409], [-10.955, 5.731, 21.404], [-5.481, 11.462, 21.409], [1.644, 5.16, 19.236], [0.547, 1.72, 19.236], [-7.121, 12.039, 19.236], [-1.643, 6.307, 19.236], [-2.739, 2.867, 19.236], [2.739, 8.6, 19.235], [-4.93, 7.453, 19.236], [-6.025, 4.013, 19.236], [-0.548, 9.747, 19.236], [-8.217, 8.599, 19.236], [-9.312, 5.159, 19.236], [-3.835, 10.892, 19.236], [0.548, 7.454, 19.257], [-0.548, 4.014, 19.257], [-1.644, 0.573, 19.257], [-2.739, 8.6, 19.257], [-3.834, 5.16, 19.258], [-4.93, 1.721, 19.258], [-6.026, 9.746, 19.258], [-7.121, 6.306, 19.258], [-8.216, 2.866, 19.258], [3.834, 6.306, 19.257], [-10.408, 7.453, 19.258], [-11.504, 4.012, 19.257], [2.191, 6.88, 17.078], [1.096, 3.44, 17.078], [0.0, 0.0, 17.078], [-1.096, 8.026, 17.078], [-2.191, 4.586, 17.078], [-3.287, 1.147, 17.078], [-4.382, 9.173, 17.078], [-5.478, 5.733, 17.078], [-6.573, 2.293, 17.078], [-7.669, 10.32, 17.078], [-8.764, 6.88, 17.078], [-9.86, 3.44, 17.078], [0.0, 5.733, 15.983], [-1.096, 2.293, 15.983], [4.382, 8.026, 15.983], [-3.287, 6.88, 15.983], [-4.382, 3.44, 15.983], [1.096, 9.173, 15.983], [-6.573, 8.026, 15.983], [-7.669, 4.586, 15.983], [-2.191, 10.32, 15.983], [3.287, 4.586, 15.983], [-10.956, 5.733, 15.983], [-5.478, 11.466, 15.983], [2.191, 6.88, 13.604], [1.096, 3.44, 13.604], [0.0, 0.0, 13.604], [-1.096, 8.026, 13.604], [-2.191, 4.586, 13.604], [-3.287, 1.147, 13.604], [-4.382, 9.173, 13.604], [-5.478, 5.733, 13.604], [-6.573, 2.293, 13.604], [-7.669, 10.32, 13.604], [-8.764, 6.88, 13.604], [-9.86, 3.44, 13.604], [0.0, 5.733, 12.51], [-1.096, 2.293, 12.51], [4.382, 8.026, 12.51], [-3.287, 6.88, 12.51], [-4.382, 3.44, 12.51], [1.096, 9.173, 12.51], [-6.573, 8.026, 12.51], [-7.669, 4.586, 12.51], [-2.191, 10.32, 12.51], [3.287, 4.586, 12.51], [-10.956, 5.733, 12.51], [-5.478, 11.466, 12.51], [1.643, 5.16, 10.341], [0.548, 1.72, 10.341], [-7.121, 12.04, 10.341], [-1.643, 6.306, 10.341], [-2.739, 2.867, 10.341], [2.739, 8.6, 10.341], [-4.93, 7.453, 10.341], [-6.026, 4.013, 10.341], [-0.548, 9.746, 10.341], [-8.217, 8.6, 10.341], [-9.312, 5.16, 10.341], [-3.834, 10.893, 10.341], [0.548, 7.453, 10.341], [-0.548, 4.013, 10.341], [-1.643, 0.573, 10.341], [-2.739, 8.6, 10.341], [-3.834, 5.16, 10.341], [-4.93, 1.72, 10.341], [-6.026, 9.746, 10.341], [-7.121, 6.306, 10.341], [-8.217, 2.867, 10.341], [3.834, 6.306, 10.341], [-10.408, 7.453, 10.341], [-11.503, 4.013, 10.341], [2.191, 6.88, 8.179], [1.096, 3.44, 8.179], [0.0, 0.0, 8.179], [-1.096, 8.026, 8.179], [-2.191, 4.586, 8.179], [-3.287, 1.147, 8.179], [-4.382, 9.173, 8.179], [-5.478, 5.733, 8.179], [-6.573, 2.293, 8.179], [-7.669, 10.32, 8.179], [-8.764, 6.88, 8.179], [-9.86, 3.44, 8.179], [0.0, 5.733, 7.018], [-1.096, 2.293, 7.018], [4.382, 8.026, 7.018], [-3.287, 6.88, 7.018], [-4.382, 3.44, 7.018], [1.096, 9.173, 7.018], [-6.573, 8.026, 7.018], [-7.669, 4.586, 7.018], [-2.191, 10.32, 7.018], [3.287, 4.586, 7.018], [-10.956, 5.733, 7.018], [-5.478, 11.466, 7.018]]}}], "run_times": ["starting structure from the learned potential PET-MAD, 2 runs (140 to 184 atoms): 56 to 71 s each on 16 vCPUs (AMD EPYC).", "r²SCAN+rVV10 relaxation in our DFT code, 2 runs (140 to 184 atoms): 499 to 767 s each on 60 vCPUs (AMD EPYC).", "r²SCAN+rVV10 single point in our DFT code, 2 runs (140 to 184 atoms): 246 to 296 s each on 60 vCPUs (AMD EPYC).", "r²SCAN+rVV10 single points on the whole and its two parts in our DFT code, 2 runs (140 to 184 atoms): 192 to 226 s each on 60 vCPUs (AMD EPYC)."]}